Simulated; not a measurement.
{"formula": "Bi2TeSCl2", "space_group": "P3m1", "property": "refractive index and optical absorption", "method": {"name": "r²SCAN with spin–orbit coupling, by independent particles, with the shift that would give HSE06's gap without the coupling, and without excitons, local fields or phonons", "program": "dft", "known_error": "In our tests it missed 15 measured gaps of compounds of Tl, Pb or Bi by 0.4 eV on average, mostly too low, and eight refractive indices were 4% too high."}, "notes": ["Each transition is smeared by 0.1 eV, which limits how well an onset is placed.", "Local fields would lower the index and the absorption most for light polarised perpendicular to its layers. In our tests on four layered semiconductors, that index less the one within the layers was 0.2 to 0.6 too high, so a large birefringence may be half the real one, and a small one many times too small or of the wrong sign.", "The remaining notes are on the crystal's structure and ground state.", "The ground state's two gaps alone don't show whether spin–orbit coupling has inverted the bands.", "Without spin–orbit coupling, the gap in r²SCAN+rVV10 of a compound of Pb, Bi or Po can be far wider than the real one, as it is in PbTe and Bi₂Te₃.", "With spin–orbit coupling a gap in r²SCAN+rVV10 is usually too narrow, unless the bands are inverted, so it needn't be nearer the real one than the gap without."], "caution": "Some of these results are doubtful; see the notes after them.", "structure": {"cell": {"a": 4.14, "c": 12.312}, "sites": [["Bi", "1a", 0, 0, 0], ["Bi", "1b", "1/3", "2/3", 0.4677], ["Te", "1a", 0, 0, 0.6142], ["S", "1b", "1/3", "2/3", 0.1084], ["Cl", "1c", "2/3", "1/3", 0.329], ["Cl", "1c", "2/3", "1/3", 0.8596]], "relaxed_in": "r²SCAN+rVV10", "starting_structure": "a calculated one from the Open Quantum Materials Database"}, "values": {"refractive_index_at_long_wavelengths": 3.08, "electronic_permittivity": 9.48, "refractive_index_at_589_nm": 3.31, "refractive_index_at_589_nm_by_polarisation": {"across c": 3.48, "along c": 2.99}, "birefringence_at_long_wavelengths": 0.504, "birefringence_at_589_nm": 0.492, "abbe_number": null, "onset_of_direct_absorption_at_1_per_μm_eV": 0.74, "onset_above_band_gap_eV": 0.0, "onset_of_direct_absorption_at_10_per_μm_eV": 1.75, "direct_absorption_at_589_nm_per_μm": 14, "efficiency_of_an_ideal_solar_cell_0.5_μm_thick_by_direct_absorption_percent": 20.6}, "ground_state": {"method": "r²SCAN+rVV10", "program": "dft", "energy_above_hull_meV_per_atom": 39, "magnetic_order": "none"}, "notes_on_the_results": {"notes": ["Every transition is moved up by 0.31 eV, which without the coupling would make the least direct gap 1.66 eV, as in HSE06. The coupling narrows r²SCAN's least direct gap by 0.93 eV, to 0.42 eV, which the shift makes 0.73 eV. It narrows r²SCAN's band gap by 0.85 eV, and the same change turns the 1.58 eV in HSE06 into 0.73 eV.", "The polarisations' onsets lie close together: their spread, from where one reaches 1 per μm to where all do, is 0.03 eV.", "Up to 8 eV, the mean ε₂, smoothed by 0.1 eV, has peaks of 1.0 at 0.9 eV, 11 at 3.5 eV and 10 at 5.3 eV.", "Light of 589 nm lies above the direct gap, so the index there is the real part of a complex one, which we haven't tested and which can change fast with the wavelength. The mean index rises by 0.0083 from 656 to 486 nm, for an Abbe number of 279.5, which doesn't count, since the crystal absorbs at or near those wavelengths.", "Sunlight (AM1.5G) offers 58.7 mA/cm² above the band gap of 0.73 eV, of which a film 500 nm thick on a mirror, with no reflection at its front, absorbs 49.7. With only the radiative loss of a perfect absorber with that gap, a film's efficiency would be 20.6%.", "Without the coupling, by the same functional and shift, absorption would reach 1 per μm at 1.77 eV, which is 0.19 eV above its band gap of 1.58 eV; the spread between polarisations would be 0.63 eV; at 589 nm the absorption would be 0.97 per μm and the index 3.17; a film's efficiency would be 20.4%.", "HSE06's own gap with the coupling is 0.60 eV, where this spectrum takes 0.73."]}, "run_times": {"this_property": ["r²SCAN single point, 2 runs (6 atoms): 6 s (72 k-points) and 13 s (225 k-points) on 4 vCPUs (Intel Xeon).", "r²SCAN single point with band energies, 4 runs (6 atoms, 72 k-points): from 6 s (bands at 21 k-points) to 13 s (bands at 58 k-points) on 4 vCPUs (Intel Xeon), summing to 34 s.", "HSE06 single point with band energies (6 atoms, 144 k-points, bands at 2 k-points): 66 s on 16 vCPUs (Intel Xeon).", "r²SCAN+SOC single point with band energies (6 atoms, 72 k-points, with a search for the band edges over many further k-points): 5 s on 16 vCPUs (AMD EPYC).", "r²SCAN+SOC single point with independent-particle optics (6 atoms, 144 k-points, 9,216-point k-mesh for the optics, 132 bands): 7.8 min on 16 vCPUs (Intel Xeon).", "r²SCAN single point with independent-particle optics (6 atoms, 144 k-points, 9,216-point k-mesh for the optics, 66 bands): 82 s on 16 vCPUs (Intel Xeon).", "r²SCAN single point with independent-particle optics (6 atoms, 144 k-points, 66 bands, k·p interpolation between the k-points): 30 s on 4 vCPUs (Intel Xeon).", "Together these used 2.8 vCPU-hours."]}}